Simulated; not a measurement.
{"formula": "GaGeO3", "space_group": "P-31m", "property": "Seebeck coefficient against doping and temperature", "of": {"carriers": "holes"}, "method": {"name": "Boltzmann equation at a constant relaxation time, on r²SCAN's bands with spin–orbit coupling", "program": "The DFT code and BoltzTraP2 26.3.1"}, "notes": ["BoltzTraP2 interpolated the bands from 214 k-points that symmetry leaves distinct, and misses further points near the edges by about 1 meV.", "Each mass is that of one parabolic band with as many holes and the same conductivity or Seebeck coefficient.", "The values without an axis are for grains of all orientations side by side.", "While one sign of carrier conducts, the coefficient depends on how the relaxation time changes with energy, and not on its length. The second set of values has scattering in proportion to the density of states, which in doped crystals missed measurements by more, nearly always falling short, and sometimes had the wrong sign.", "Doping only moves the Fermi level in the static crystal's bands, which is crude at 10²¹ per cm³. Phonon drag and polarons are left out, and whether the crystal can be so doped or so heated isn't calculated.", "The remaining notes are on the crystal's structure and ground state.", "The gap in r²SCAN is typically 20 to 30% too narrow, by our tests."], "caution": "Some of these results are doubtful; see the notes after them.", "structure": {"cell": {"a": 4.956, "c": 5.845}, "sites": [["Ga", "2c", "1/3", "2/3", 0], ["Ge", "2e", 0, 0, 0.2933], ["O", "6k", 0.3378, 0, 0.1868]], "relaxed_in": "r²SCAN", "starting_structure": "a calculated one from the Alexandria database"}, "values": {"net_doping_per_cm3": [1e+18, 1e+19, 1e+20, 1e+21], "seebeck_coefficient_microvolt_per_K": {"300 K": [580, 383, 198, 85], "600 K": [696, 499, 306, 143], "900 K": [756, 558, 362, 177]}, "seebeck_coefficient_with_scattering_by_density_of_states_microvolt_per_K": {"300 K": [515, 319, 138, 19], "600 K": [615, 418, 226, 86], "900 K": [690, 492, 298, 142]}, "seebeck_coefficient_by_axis_microvolt_per_K": {"a": {"300 K": [578, 381, 196, 73], "600 K": [684, 486, 293, 127], "900 K": [740, 542, 345, 161]}, "c": {"300 K": [580, 383, 199, 90], "600 K": [702, 504, 311, 149], "900 K": [763, 564, 368, 183]}}, "conductivity_over_relaxation_time_1e18_per_ohm_m_s": {"300 K": [0.03, 0.3, 2.9, 25], "600 K": [0.027, 0.27, 2.6, 24], "900 K": [0.024, 0.24, 2.4, 22]}, "conductivity_over_relaxation_time_by_axis_1e18_per_ohm_m_s": {"a": {"300 K": [0.015, 0.14, 1.4, 11], "600 K": [0.012, 0.12, 1.2, 10], "900 K": [0.01, 0.1, 1.0, 8.9]}, "c": {"300 K": [0.061, 0.6, 5.9, 53], "600 K": [0.055, 0.55, 5.4, 51], "900 K": [0.051, 0.51, 5.1, 48]}}, "fermi_level_below_the_valence_band_top_eV": {"300 K": [-0.11, -0.05, 0.02, 0.15], "600 K": [-0.28, -0.16, -0.04, 0.13], "900 K": [-0.48, -0.3, -0.12, 0.09]}, "conductivity_mass_in_electron_masses": {"300 K": [0.94, 0.94, 0.97, 1.1], "600 K": [1.1, 1.1, 1.1, 1.2], "900 K": [1.2, 1.2, 1.2, 1.3]}, "seebeck_mass_in_electron_masses": {"300 K": [1.9, 2.0, 2.0, 3.0], "600 K": [2.4, 2.4, 2.5, 2.8], "900 K": [2.5, 2.5, 2.6, 2.6]}, "highest_power_factor_over_relaxation_time_1e10_W_per_m_K2_s": {"300 K": 18, "600 K": 48, "900 K": 69}, "doping_at_that_power_factor_per_cm3": {"300 K": 1e+21, "600 K": 1e+21, "900 K": 1e+21}, "seebeck_coefficient_at_that_power_factor_microvolt_per_K": {"300 K": 85, "600 K": 143, "900 K": 177}, "with_a_coefficient_of_at_least_100_microvolt_per_K": {"highest_power_factor_over_relaxation_time_1e10_W_per_m_K2_s": {"300 K": 16}, "doping_at_that_power_factor_per_cm3": {"300 K": 6e+20}, "seebeck_coefficient_at_that_power_factor_microvolt_per_K": {"300 K": 100}}, "gap_of_these_bands_eV": 3.0}, "ground_state": {"method": "r²SCAN", "program": "dft", "energy_above_hull_meV_per_atom": 44, "magnetic_order": "none"}, "notes_on_the_results": {"notes": ["The bands have a gap of 3.00 eV, against a gap of 3.00 eV without spin–orbit coupling.", "Within 0.3 eV of their top, the valence bands have maxima at a point near k = (0.67, −0.33, 0.28) (2 valleys) and at A (one valley, 0.14 eV lower). Here k is in the reciprocal axes of the conventional cell. Valleys with a barrier of under 15 meV between them count as one.", "The highest power factor is sought among the dopings of 10¹⁷ to 10²¹ per cm³ that give the coefficient the carriers' own sign, and leave the Fermi level within 0.5 eV of the gap. At 300, 600 and 900 K it is still rising at one of those limits. At 300 K its coefficient is under 100 μV/K in size, so the carriers' own conduction of heat would leave a poor thermoelectric."], "on_the_method": {"known_error": "In our only tests with gaps over 1 eV in r²SCAN, on three oxides and TiCoSb, whose gaps reach 2.2 eV, it fell short of all 14 measured coefficients, typically by a third."}}, "run_times": {"this_property": ["r²SCAN+SOC single point with band energies (10 atoms, 81 k-points, bands at 55 k-points): 13 s on 4 vCPUs (AMD EPYC 9R45).", "r²SCAN+SOC single point with band energies (10 atoms, 81 k-points, bands at 158 k-points): 3 s on one H100 GPU.", "r²SCAN+SOC single point with band energies (10 atoms, 81 k-points, bands at 41 k-points): 5 s on 16 vCPUs (AMD EPYC).", "BoltzTraP2, band interpolation and Boltzmann transport (10 atoms, 6 bands, 214 irreducible k-points): 7 s on 4 vCPUs (Intel Xeon).", "BoltzTraP2, band interpolation and search for valleys (10 atoms, 6 bands, 214 irreducible k-points): 3 s on 4 vCPUs (Intel Xeon).", "Together these used 2.9 vCPU-minutes and 3 s of an H100."]}}